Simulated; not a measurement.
{"formula": "Co4Ni5", "space_group": "I4/mmm", "property": "magnetic ground state among collinear orders", "method": {"name": "r²SCAN", "program": "dft", "known_error": "On metals of V to Ni other than oxides and halides in our tests, it told rightly whether a magnet has a net moment or is an antiferromagnet in 82 of 96, made strong magnets' net moments 14% too large on average, and gave moments to 13 of 22 that have no magnetic order. Its competing phases and elements may have used one too. Put on one zero, their energies agreed within 0.13 meV per atom in nine of ten, but about one magnetic run in fifty ended in another state."}, "notes": ["The moments are spins alone, and a site's is that within a sphere whose radius is about 0.4 of its atom's shortest bond.", "A label such as Ni1 counts that element's sites, in the structure's order.", "Moments that are too large can reverse the polarisation's sign, as they do in iron.", "r²SCAN puts the magnetic metals Cr, Fe and Co too low in energy beside many of their compounds, so one that has been made can seem unstable, most of all where that element is among its competing phases.", "In our tests r²SCAN made most magnetic metals' net moments too large, a few by over half. A weak moment can be several times too large, and even a large one may not be real."], "caution": "Some of these results are doubtful; see the notes after them.", "structure": {"cell": {"a": 7.414, "c": 3.468}, "sites": [["Co", "8i", 0.3365, 0, 0], ["Ni", "2a", 0, 0, 0], ["Ni", "8h", 0.3325, 0.3325, 0]], "relaxed_in": "r²SCAN", "starting_structure": "a calculated one from the Alexandria database"}, "values": {"magnetic_order": "ferromagnetic", "kind_of_order_is_decided_in_this_method": true, "net_moment_μB_per_formula_unit": 10.85, "magnetisation_T": 1.33, "site_moments_μB": {"Co": 1.98, "Ni1": 0.77, "Ni2": 0.74}, "spin_polarisation_at_fermi_level_percent": -73, "list_of_orders": [{"order": "parallel spins", "energy_meV_per_magnetic_atom": 0}, {"order": "spins opposed in none of the Co–Co pairs at 2.44 Å and all at 3.53 Å (no moment on Ni)", "energy_meV_per_magnetic_atom": 88}, {"order": "spins opposed in 2/5 of the Co–Co pairs at 2.44 Å, 1/3 of the Co–Ni2 pairs at 2.47 Å and none of the Co–Co pairs at 3.53 Å (0.4 μB on Ni)", "energy_meV_per_magnetic_atom": 148}]}, "ground_state": {"method": "r²SCAN", "program": "dft", "energy_above_hull_meV_per_atom": 23}, "notes_on_the_results": {"notes": ["By their coarse meshes of k-points, the list's energies can be several meV off.", "The polarisation is averaged over about 0.1 eV, and is negative since it favours the minority spin.", "This is the lowest state found from 13 collinear starts. The list's distances and energies, per Co or Ni atom, are from rougher runs with fewer k-points, on the structure relaxed from parallel spins. With the two compared states relaxed and with the full k-points, the best other state (spins opposed in none of the Co–Co pairs at 2.44 Å, half of Co–Ni2 at 2.47 Å and all of Co–Co at 3.53 Å) lies 84 meV per Co or Ni atom higher. The list leaves out further states, from +166 up."]}}